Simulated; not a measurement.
{"material": "amorphous Hf oxynitride with 48% N", "nominal_atomic_percent": {"Hf": 38.27, "N": 29.63, "O": 32.1}, "how_its_cells_were_made": "The learned potential PET-MAD-S 1.6 cooled 6 melts of about 102 atoms (starting temperature 4400 to 4500 K) at 97 to 300 K/ps, with its pressure corrected to DFT's, to 45% of their starting temperature, and then to 300 K in a few ps. VASP, in r²SCAN+rVV10 without spin, then relaxed each glass's atoms and volume at 0 K. Springs kept the hot anions from pairing. So fast a quench leaves more disorder than a real glass has, and the composition may really crystallise or unmix.", "cells": 6, "density": {"method": "The volume that VASP's r²SCAN+rVV10 gave after the learned potential's quench.", "known_error": "It was 4% from the measured density (root mean square) in 45 oxide glasses and dense films.", "g_per_cm3": 10.1}, "thermal_conductivity": {"method": "Calculated by the harmonic theory of Allen and Feldman, in r²SCAN+rVV10 without spin, by our plane-wave PAW DFT code. That relaxed each cell's atoms again at its volume, to 0.003 eV/Å, and found its force constants by perturbation theory, at 500 eV and Γ. They were interpolated to 4×4×4 wavevectors, with the long-ranged forces of the Born charges. A mode's diffusivity sums its couplings to the others by the heat flux, and we gave that sum's delta function a Gaussian's standard deviation of 1.1 meV, which is four spacings of the lower half of the modes. The modes have Bose–Einstein statistics, and the structure is frozen at every temperature. Anharmonicity, the long free paths of sound waves, any electrons' heat and a film's interfaces are left out.", "known_error": "It usually reads low, and it failed its check on films. For about 55 bulk oxide glasses at room temperature, it gave a median 0.8 of the measured value, and 0.65 to 1.1 for eight in ten. About a quarter of those were measured as diffusivities, which we multiplied by our own heat capacities. For 19 oxide and nitride films the median was 0.8 too, but that range was 0.5 to 1.6, and it predicted the changes between one laboratory's films no better than assuming none. In–Zn and In–Ga–Zn oxides read 0.45 to 0.75, and no oxide of Hf or Zr could be checked. Other temperatures are nearly unchecked, and the cold values can be much lower still, as Si₃N₄'s was at 100 K.", "numerical_tests": "In tests on three to fourteen oxide cells each, other k-points, a higher cutoff or HSE06 moved the value at 300 K by under 2%. Twice the atoms moved Al₂O₃'s by 2%, and SiO₂'s by −1 ± 8%. VASP's force constants, with our own sum, agreed within 3% in two cells.", "at_300_k_w_per_m_k": 0.844, "its_standard_error_over_the_cells": 0.007, "by_cell_at_300_k_w_per_m_k": {"1": 0.849, "2": 0.865, "3": 0.859, "4": 0.832, "5": 0.842, "6": 0.818}, "thermal_diffusivity_at_300_k_mm2_per_s": 0.342, "by_temperature_w_per_m_k": {"100 K": 0.427, "150 K": 0.577, "200 K": 0.694, "250 K": 0.781, "300 K": 0.844, "400 K": 0.924, "500 K": 0.969, "600 K": 0.995}}, "minimum_thermal_conductivity": {"method": "Cahill and Pohl's formula, for comparison, with the speeds of sound from Voigt's averages of VASP's r²SCAN+rVV10 elastic constants. For those a learned potential proposed how the ions follow a strain.", "known_error": "For about 75 oxides and nitrides, the value at 300 K was a median 1.0 times the measured one, and 0.7 to 1.6 for eight in ten. Such cells' Young's moduli average about a fifth under the measured ones, so the speeds are probably a tenth low.", "longitudinal_and_transverse_speeds_km_per_s": [4.88, 2.54], "at_300_k_w_per_m_k": 0.92, "at_high_temperature_w_per_m_k": 1.0}, "thermodynamics": {"method": "Our harmonic sums over the same r²SCAN+rVV10 modes of our DFT code, at constant volume.", "known_error": "They weren't checked against measurements. They leave out anharmonicity, expansion, the glass transition and the configurational entropy.", "heat_capacity_j_per_g_k": {"100 K": 0.108, "150 K": 0.155, "200 K": 0.193, "250 K": 0.222, "300 K": 0.243, "400 K": 0.271, "500 K": 0.287, "600 K": 0.296}, "vibrational_entropy_at_300_k_j_per_k_and_mole_of_atoms": 20.9, "zero_point_energy_mev_per_atom": 67.4}, "vibrations": {"method": "Our sums over the same harmonic r²SCAN+rVV10 modes and Allen–Feldman diffusivities of our DFT code, with the cells pooled. A participation ratio is 1 where all atoms share a mode's energy equally.", "known_error": "They weren't checked against measurements. In four cells of various glasses, VASP's wavenumbers agreed within about 5 cm⁻¹ (root mean square). So small a cell describes the lowest band poorly, and overstates a localised mode's participation ratio.", "columns": ["per cent of the modes", "their mean diffusivity in mm²/s", "per cent of the conductivity at 300 K", "their mean participation ratio at Γ", "per cent of the infrared intensity at Γ, by the Born charges of every cell"], "by_wavenumber_per_cm": {"0 to 50": [1.8, 0.846, 5.9, 0.21, 0.2], "50 to 100": [9.4, 0.443, 15.9, 0.26, 0.9], "100 to 150": [12.2, 0.383, 17.5, 0.27, 1.4], "150 to 200": [9.6, 0.357, 12.4, 0.3, 2.6], "200 to 250": [7.6, 0.218, 5.9, 0.3, 4.6], "250 to 300": [5.1, 0.223, 3.8, 0.26, 10.7], "300 to 350": [5.2, 0.297, 4.9, 0.27, 17.4], "350 to 400": [5.9, 0.349, 6.1, 0.29, 13.2], "400 to 450": [6.5, 0.352, 6.3, 0.3, 13.6], "450 to 500": [6.7, 0.334, 5.7, 0.3, 11.1], "500 to 550": [6.7, 0.313, 4.9, 0.29, 8.5], "550 to 600": [5.9, 0.292, 3.7, 0.28, 5.8], "600 to 650": [4.4, 0.288, 2.5, 0.28, 3.2], "650 to 700": [3.7, 0.315, 2.0, 0.27, 2.3], "700 to 750": [3.7, 0.255, 1.5, 0.23, 1.9], "750 to 800": [3.1, 0.177, 0.7, 0.14, 1.4], "800 to 850": [1.8, 0.07, 0.2, 0.07, 1.0], "850 to 900": [0.6, 0.034, 0.0, 0.03, 0.4]}}, "dielectric_response": {"method": "Perturbation theory in r²SCAN+rVV10 by our DFT code, on a shifted 2×2×2 mesh, with the ions' part from the harmonic modes at Γ. One soft mode can dominate that part in a cell, so these are medians over every cell.", "known_error": "These weren't themselves checked against measurements. In 356 oxide cells both constants were a median 2% above those of a method in VASP, whose static constant erred by about 25% against measured oxides. That one was 1.6 to 1.8 times too high for five of nine films with much La or Zr, and only 0.4 to 0.6 of the four highest measured constants, those of Nb₂O₅, SrTa₂O₆, LaLuO₃ and a bismuth borate.", "electronic_dielectric_constant": 6.05, "static_dielectric_constant": 26.9, "mean_born_charges_e": {"Hf": 4.92, "N": -3.37, "O": -2.76}}, "notes_on_the_results": {"remarks": ["1 of the 6 melts showed Bragg peaks at first, and ended amorphous only when cooled again, faster."]}, "run_times": ["r²SCAN+rVV10 relaxation, perturbation theory with a field and Allen–Feldman sums in our DFT code, 6 runs (99 to 102 atoms): 924 to 1,138 s each on 16 vCPUs (AMD EPYC)."]}